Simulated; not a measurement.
{"formula": "RhZn4Ga", "space_group": "C2/c", "property": "electric field gradients and quadrupole couplings", "method": {"name": "r²SCAN", "program": "dft", "known_error": "In our tests on 74 crystals, 83 quadrupole couplings of various elements lay typically 10% from the measured ones, and within 25% four times in five, though small ones can be far off."}, "notes": ["The gradients are for atoms at rest. Vzz is the tensor's principal value of largest size. A coupling is the size of eQVzz/h, for the isotope's tabulated quadrupole moment Q (Stone, IAEA, INDC(NDS)-0833, 2021). A site's number counts its element's sites in the structure's order."], "caution": "Some of these results are doubtful; see the notes after them.", "structure": {"cell": {"a": 5.032, "b": 14.378, "c": 4.752, "beta": 92.64}, "sites": [["Rh", "4e", 0, 0.1375, 0.25], ["Zn", "8f", 0.2343, 0.0286, 0.6296], ["Zn", "8f", 0.2479, 0.2014, 0.7581], ["Ga", "4e", 0, 0.6289, 0.25]], "relaxed_in": "r²SCAN", "starting_structure": "a calculated one from the Alexandria database"}, "values": {"sites": {"Rh": {"Vzz_1e21_V_per_m2": 2.15, "asymmetry": 0.46}, "Zn1": {"Vzz_1e21_V_per_m2": -5.24, "asymmetry": 0.93, "isotope": "67Zn", "quadrupole_coupling_size_MHz": 15.4, "highest_NQR_line_MHz": 4.13}, "Zn2": {"Vzz_1e21_V_per_m2": -4.88, "asymmetry": 0.69, "isotope": "67Zn", "quadrupole_coupling_size_MHz": 14.4, "highest_NQR_line_MHz": 4.01}, "Ga": {"Vzz_1e21_V_per_m2": -12.8, "asymmetry": 0.38, "Vzz_axis": "along a (towards a neighbouring Rh)", "isotope": "69Ga", "quadrupole_coupling_size_MHz": 53.0, "highest_NQR_line_MHz": 27.1}}}, "ground_state": {"method": "r²SCAN", "program": "dft", "energy_above_hull_meV_per_atom": 77, "magnetic_order": "none"}, "notes_on_the_results": {"notes": ["By Löwdin's projections, Ga's p orbital along the axis of Vzz holds 1.11 electrons, and the two across it 1.03 each on average. These counts move charge from anions to cations, so they compare only between sites with like neighbours, and to about 0.03 electron. In our tests an imbalance of under 0.2 electron followed the gradient poorly.", "At Rh, Zn1 and Zn2, a coarser mesh of k-points may change the gradient by up to a quarter, or by 0.04 × 10²¹ V/m² where it is small.", "Where the asymmetry is near 1, Vzz's sign and axis say little."]}, "run_times": {"this_property": ["r²SCAN single point with electric field gradients, 2 runs (12 atoms): 15 s (525 k-points) and 27 s (1,080 k-points) on 16 vCPUs (AMD EPYC).", "r²SCAN single point (12 atoms, 525 k-points): 28 s on 16 vCPUs (Intel Xeon).", "Together these used 19 vCPU-minutes."]}}